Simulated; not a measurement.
{"formula": "AgSnF5", "space_group": "C2/c", "property": "orbital make-up of the electronic states", "method": {"name": "r²SCAN, with Löwdin's projections of the states", "program": "our DFT code", "known_error": "In our tests on 61 crystals, our DFT code and VASP agreed within 0.05 eV on a centre and 1 point on a share nine times in ten, but another choice of orbitals often changes a share by 10 to 60% of itself, and typically moves a centre by 0.1 eV, or by 0.3 for an early metal's d and 0.7 for a metal's p."}, "notes": ["Our DFT code projects the states on free atoms' orbitals, made orthogonal by Löwdin's method, and our own script averages over energy, so counts and shares are approximate.", "A shell's centre is the mean energy of the middle 80% of its filled states, over all its element's atoms, and its marks are the means around their 10% and 90% points. Its count includes its share of the bonds, so a formally empty shell has one too.", "What a shell has below the lowest energy that is counted, as in the 2s bands of N, O and F, is left out, so its count can be short.", "Energies are from the valence-band top, and states are counted down to −12 eV, or −17 for Sn 5s. A shell may have gaps between its marks, so its centre is a mean and needn't be a level. Weight in a distant band can pull a mark far out, and the centre too.", "The shares of the highest filled and the lowest empty state are means over any states that are degenerate with them. Those within 0.3 eV can differ, since a flatter band nearby can outweigh that state.", "These states are calculated without spin–orbit coupling, which would split Sn 5p.", "The remaining notes are on the crystal's structure and ground state.", "r²SCAN puts Cu's and Ag's filled d levels too high, so such a compound's gap is typically 1 to 2 eV too narrow, and can close."], "caution": "Some of these results are doubtful; see the notes after them.", "structure": {"cell": {"a": 9.196, "b": 6.722, "c": 8.168, "beta": 113.82}, "sites": [["Ag", "4e", 0, 0.5148, 0.25], ["Sn", "4a", 0, 0, 0], ["F", "4e", 0, 0.9694, 0.25], ["F", "8f", 0.0455, 0.2842, 0.503], ["F", "8f", 0.2248, 0.0607, 0.1089]], "relaxed_in": "r²SCAN", "starting_structure": "a calculated one from the Open Quantum Materials Database"}, "values": {"filled_shells": {"Ag 4d": {"electrons_per_atom": 9.9, "centre_eV": -0.63, "lower_mark_eV": -1.8, "upper_mark_eV": -0.1}, "Sn 5s": {"electrons_per_atom": 0.5, "centre_eV": -8.27, "lower_mark_eV": -9.1, "upper_mark_eV": -5.2}, "Sn 5p": {"electrons_per_atom": 0.6, "centre_eV": -5.79, "lower_mark_eV": -7.9, "upper_mark_eV": -3.9}, "F 2p": {"electrons_per_atom": 5.6, "centre_eV": -4.3, "lower_mark_eV": -6.4, "upper_mark_eV": -3.2}}, "shares_within_0.3_eV_of_the_valence_band_top_percent": {"Ag 4d": 85, "F 2p": 12, "the rest": 1}, "shares_within_0.3_eV_of_the_conduction_band_bottom_percent": {"Sn 5s": 35, "F 2p": 11, "Sn 5p": 1, "the rest": 53}, "shares_of_the_highest_filled_state_percent": {"Ag 4d": 83, "F 2p": 15, "the rest": 2}, "shares_of_the_lowest_empty_state_percent": {"Sn 5s": 35, "F 2p": 9, "the rest": 56}}, "ground_state": {"method": "r²SCAN", "program": "our DFT code", "energy_above_hull_meV_per_atom": 2, "magnetic_order": "none"}, "notes_on_the_results": {"notes": ["The rest of the states lies in shells that aren't named, such as most elements' outer s, or in no orbital, as between the atoms. At the conduction-band bottom it is so large that the named shells are a poor description. Most metals' empty p shells aren't projected on, so their neighbours' counts and shares take in part of that weight.", "The remaining notes are on the crystal's structure and ground state.", "The crystal's relaxation moved far from the starting structure."]}, "run_times": {"this_property": ["Our DFT code, r²SCAN single point with density of states (14 atoms, 100 k-points, 968-point k-mesh for the density of states): 31 s on 16 vCPUs (AMD EPYC)."]}}